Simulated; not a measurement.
{"formula": "Ba2PtHfO6", "space_group": "Fm-3m", "property": "band gap under pressure", "method": {"name": "r²SCAN, from cells of slightly less and more volume with the shape and atoms relaxed, at 0 K", "program": "dft", "known_error": "In our tests of r²SCAN on nine mostly stiff crystals without moments, the gap's dE/d ln V was on average 1.0 eV from the measured one and its dE/dP 7 meV per GPa, though a soft crystal's error per GPa can be many times that."}, "notes": ["The slopes leave out spin–orbit coupling, which can change them.", "The remaining notes are on the crystal's structure and ground state.", "In our tests on compounds of Rh, Ir, Pd, Pt or Au with oxygen or a halogen, the gap in r²SCAN was typically 30 to 50% narrower than HSE06's, which may itself be too wide.", "With spin–orbit coupling a gap in r²SCAN is usually too narrow, so it needn't be nearer the real one than the gap without."], "values": {"gap_slope_with_pressure_meV_per_GPa": 27.0, "gap_slope_with_log_volume_eV": -4.8, "least_direct_gap_slope_with_log_volume_eV": -4.79, "hydrostatic_bulk_modulus_GPa": 178}, "structure": {"cell": {"a": 8.187}, "sites": [["Ba", "8c", 0.25, 0.25, 0.25], ["Pt", "4a", 0, 0, 0], ["Hf", "4b", 0.5, 0.5, 0.5], ["O", "24e", 0.2474, 0, 0]], "relaxed_in": "r²SCAN", "starting_structure": "a calculated one from the Alexandria database"}, "ground_state": {"method": "r²SCAN", "program": "dft", "energy_above_hull_meV_per_atom": 0, "band_gap_eV": 2.11, "band_gap_with_spin_orbit_eV": 2.01, "magnetic_order": "none"}, "notes_on_the_results": {"notes": ["With 2% less and more volume (steps of 0.02 in ln V), and the shape and atoms relaxed, the pressure changes by +3.72 and −3.39 GPa, which is a bulk modulus of 178 GPa.", "The r²SCAN gap changes by +97 meV when squeezed and by −95 meV when stretched, so dE/d ln V is −4.80 eV and dE/dP is 27.0 meV per GPa.", "The gap stays direct, so the least direct gap has nearly the same slope."]}, "run_times": {"this_property": ["r²SCAN relaxation in a fixed cell, 3 runs (10 atoms, 7×7×7 k-mesh): from 12 s (1 step) to 15 s (3 steps) on 4 vCPUs (AMD EPYC), summing to 40 s.", "r²SCAN single point with band energies, 3 runs (10 atoms, 4×4×4 k-mesh, bands at 23 k-points): 7 to 8 s each on 4 vCPUs (AMD EPYC), summing to 23 s.", "Together these used 4.2 vCPU-minutes."]}}